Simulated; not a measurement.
{"formula": "C12H9EuN2O8", "space_group": "Cc", "property": "band gap and magnetic moments under pressure", "method": {"name": "r²SCAN+rVV10, from cells of slightly less and more volume with the shape and atoms relaxed, at 0 K", "program": "dft", "known_error": "In our tests of r²SCAN on nine mostly stiff crystals without moments, the gap's dE/d ln V was on average 1.0 eV from the measured one and its dE/dP 7 meV per GPa, though a soft crystal's error per GPa can be many times that, and those tests say nothing of a magnet's slopes."}, "notes": ["Its molecules, chains or layers are only weakly bound to one another, so the modulus, and any slope per GPa, is rough.", "The remaining notes are on the crystal's structure and ground state.", "r²SCAN puts Eu's filled 4f levels too high, which narrows the gap of a compound of divalent Eu or closes it, and its volume can be 5% too small. It also binds trivalent Eu too weakly, by about 0.6 eV for each Eu atom beyond its usual error, in our test against measurement.", "Beside the open 4f shell of trivalent Ce, Eu or Yb, the gap in r²SCAN+rVV10 usually opens at the 4f levels, and was 4 to 8 times too narrow in our tests on five oxides.", "r²SCAN+rVV10 can choose the wrong magnetic order, or give one to a crystal that really has none."], "caution": "Some of these results are doubtful; see the notes after them.", "values": {"gap_slope_with_pressure_meV_per_GPa": 33.7, "gap_slope_with_log_volume_eV": -0.79, "least_direct_gap_slope_with_log_volume_eV": -0.79, "log_moment_slope_with_log_volume": 0.11, "hydrostatic_bulk_modulus_GPa": 23.4}, "structure": {"cell": {"a": 17.753, "b": 10.293, "c": 7.255, "beta": 97.44}, "sites": [["N", "4a", 0, 0.0881, 0], ["N", "4a", 0.0279, 0.3178, 0.8656], ["H", "4a", 0.1154, 0.2161, 0.4103], ["H", "4a", 0.1102, 0.41, 0.2327], ["H", "4a", 0.2037, 0.0915, 0.8848], ["H", "4a", 0.2267, 0.4495, 0.8055], ["H", "4a", 0.2379, 0.1386, 0.3291], ["H", "4a", 0.2583, 0.2221, 0.1619], ["H", "4a", 0.2829, 0.1972, 0.7504], ["H", "4a", 0.3374, 0.0799, 0.7346], ["H", "4a", 0.4869, 0.2637, 0.0197], ["Eu", "4a", 0.3942, 0.2406, 0.4573], ["C", "4a", 0.0123, 0.1429, 0.4988], ["C", "4a", 0.0364, 0.4401, 0.8107], ["C", "4a", 0.0685, 0.1031, 0.9428], ["C", "4a", 0.0824, 0.1316, 0.439], ["C", "4a", 0.0879, 0.2384, 0.8972], ["C", "4a", 0.1068, 0.4913, 0.7827], ["C", "4a", 0.1128, 0.0086, 0.4129], ["C", "4a", 0.1628, 0.2858, 0.8826], ["C", "4a", 0.1702, 0.4143, 0.8209], ["C", "4a", 0.3993, 0.4658, 0.1097], ["C", "4a", 0.4662, 0.0192, 0.7775], ["C", "4a", 0.4733, 0.4701, 0.0321], ["O", "4a", 0.1796, 0.0022, 0.3514], ["O", "4a", 0.2237, 0.2149, 0.9262], ["O", "4a", 0.2675, 0.2137, 0.2976], ["O", "4a", 0.3097, 0.1497, 0.6618], ["O", "4a", 0.3609, 0.4307, 0.6064], ["O", "4a", 0.3807, 0.3604, 0.1782], ["O", "4a", 0.4049, 0.0313, 0.3199], ["O", "4a", 0.4701, 0.1303, 0.7089]], "relaxed_in": "r²SCAN+rVV10", "starting_structure": "a measured one from the Crystallography Open Database"}, "ground_state": {"method": "r²SCAN+rVV10", "program": "dft", "energy_above_hull_meV_per_atom": 171, "band_gap_eV": 0.06, "magnetic_order": "ferromagnetic", "kind_of_order_is_decided_in_this_method": false}, "notes_on_the_results": {"notes": ["With 1% less and more volume (steps of 0.01 in ln V), and the shape and atoms relaxed, in the same magnetic order, the pressure changes by +0.24 and −0.23 GPa, which is a bulk modulus of 23.4 GPa. Each 1% of volume changes a by 0.27%, b by 0.13% and c by 0.59%, and the angles too.", "The r²SCAN+rVV10 gap changes by +8 meV when squeezed and by −8 meV when stretched, so dE/d ln V is −0.79 eV and dE/dP is 33.7 meV per GPa.", "The least direct gap changes by +8 meV when squeezed and by −8 meV when stretched, so its dE/d ln V is −0.79 eV and its dE/dP is 33.9 meV per GPa.", "The integral of the spin density's size, which is 0.20 μB per atom, changes by −0.11% when squeezed and by +0.12% when stretched, so d ln m/d ln V is 0.11. The net moment changes by −0.003 and +0.003 μB per formula unit.", "A slope of under 1 eV in the volume is within the method's error, so even its sign is unsure.", "The remaining notes are on the crystal's structure and ground state.", "Its Eu has a moment of about 6 μB, which marks it as trivalent, or nearly so. The real trivalent ion has no moment in its ground state, since its orbital moment, which is left out here, cancels its spin. r²SCAN+rVV10 also puts its one empty majority-spin 4f level at or just above the Fermi level, which closes any real gap or makes it far too narrow.", "The magnetic order is undecided, since the lowest states are too close to rank with confidence."]}, "run_times": {"this_property": ["r²SCAN+rVV10 relaxation in a fixed cell, 9 runs (64 atoms, 147 k-points, spin-polarised): from 4.2 min (1 step) to 16 min (10 steps) on 16 vCPUs (AMD EPYC), summing to 92 min.", "r²SCAN+rVV10 single point with band energies, 3 runs (64 atoms, 147 k-points, bands at 129 k-points, spin-polarised): 6.0 to 6.6 min each on 16 vCPUs, summing to 19 min.", "Together these used 30 vCPU-hours."]}}